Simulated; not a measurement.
{"formula": "YIn2Sn", "space_group": "P4/mmm", "property": "relaxed structure and formation energy", "method": {"name": "r²SCAN", "program": "dft", "known_error": "On alloys and other crystals with few anions or none in our tests, it missed measured formation enthalpies by 0.05 eV per atom and volumes by 1.5% on average. Its competing phases and elements may have used one too. Put on one zero, their energies agreed within 0.13 meV per atom in nine of ten, but about one magnetic run in fifty ended in another state."}, "notes": ["A learned potential took the relaxation's first steps, and DFT finished it. No distortion of lower symmetry was looked for, except any that an order of spins or orbitals brings, so the crystal may be unstable against one.", "The values with spin–orbit coupling rest on a further run, with no atom moved. All the others leave it out.", "The hull is built from a list of measured and predicted phases of these elements, in the same method. Most of those were relaxed by a learned potential and then loosely by DFT, which in a few left the potential's cell as it was.", "In our tests the cohesive energies of 22 transition metals missed by 0.4 eV per atom on average, and a compound carries its elements' errors in proportion.", "The states at the Fermi level are averaged over about 0.1 eV.", "Our list of phases has no other structure of this formula, so none was compared.", "r²SCAN puts grey tin, the reference for Sn, about 0.1 eV per atom too far below white tin, the metal (against the real difference in Mehl et al., arXiv:2010.07168). So a metal's formation energy can be about 0.1 eV too high for each Sn atom, as our fit to measured intermetallics also finds, with a wide scatter. That changes its energy above the hull only where elemental Sn is a competing phase."], "structure": {"cell": {"a": 4.554, "c": 4.832}, "sites": [["Y", "1a", 0, 0, 0], ["In", "2e", 0, 0.5, 0.5], ["Sn", "1c", 0.5, 0.5, 0]], "relaxed_in": "r²SCAN", "before_relaxation": {"source": "a calculated one, made by putting other elements into a structure from the Materials Project or the Crystallography Open Database and relaxing it with the learned potential PET-OMat", "space_group": "P4/mmm", "cell": {"a": 4.649, "c": 4.732}, "sites": [["Y", "1a", 0, 0, 0], ["In", "2e", 0, 0.5, 0.5], ["Sn", "1c", 0.5, 0.5, 0]]}}, "values": {"formation_energy_eV_per_atom": -0.499, "energy_above_hull_meV_per_atom": 13, "cohesive_energy_eV_per_atom": 3.54, "band_gap_eV": 0.0, "states_at_fermi_level_per_eV_per_atom": 0.42, "unenhanced_sommerfeld_coefficient_mJ_per_K2_per_mol_of_atoms": 1.0, "density_g_per_cm3": 7.24, "volume_Å3_per_atom": 25.06, "magnetic_order": "none", "formation_energy_with_spin_orbit_eV_per_atom": -0.502, "band_gap_with_spin_orbit_eV": 0.0, "states_at_fermi_level_with_spin_orbit_per_eV_per_atom": 0.42, "dimensions_of_bonding": 3, "is_polar": false, "nearest_neighbours_Å": {"In–In": 3.22, "Y–Sn": 3.22}, "neighbours": {"Y": "4 Sn at 3.22 Å and 8 In at 3.32 Å [cuboctahedron]", "In": "4 In at 3.22 Å, 4 Y at 3.32 Å and 4 Sn at 3.32 Å [cuboctahedron]", "Sn": "4 Y at 3.22 Å and 8 In at 3.32 Å [cuboctahedron]"}, "lowest_mixture_of_other_formulas": [{"formula": "YIn3", "space_group": "Pm-3m", "share_of_atoms": 0.667, "formation_energy_eV_per_atom": -0.528, "structure_is_from": "the Materials Project"}, {"formula": "Y2Sn5", "space_group": "Pmmn", "share_of_atoms": 0.292, "formation_energy_eV_per_atom": -0.549, "structure_is_by_analogy": true}, {"formula": "Sn", "share_of_atoms": 0.042}], "energy_above_that_mixture_meV_per_atom": 13}, "notes_on_the_results": {"notes": ["The formation energy is relative to hcp Y (ferromagnetic in r²SCAN, unlike the real metal; the moments lower it by about 40 meV per atom), tetragonal In and grey Sn.", "The relaxed crystal is itself among the listed phases, one from Alexandria.", "No lower state came from starting with parallel or opposed spins."]}, "run_times": {"relaxation_and_ground_state": ["The learned potential PET-MAD, first guess at the structure, which DFT may not use (4 atoms): 11 s on 4 vCPUs (Intel Xeon).", "r²SCAN single point, 12 runs: from 6 s (4 atoms, 320 k-points, light settings) to 17 s (8 atoms, 192 k-points, spin-polarised, light settings) on 4 vCPUs (AMD EPYC), summing to 2.1 min.", "r²SCAN relaxation (4 atoms, 360 k-points, 5 steps): 14 s on 4 vCPUs (AMD EPYC).", "r²SCAN relaxation (4 atoms, 2,178 k-points, 5 steps): 10 s on 16 vCPUs (AMD EPYC).", "r²SCAN single point with band energies (4 atoms, 432 k-points, bands at 209 k-points): 17 s on 4 vCPUs (AMD EPYC).", "r²SCAN single point with density of states (4 atoms, 1,372 k-points): 18 s on 4 vCPUs (AMD EPYC).", "r²SCAN+SOC single point with density of states (4 atoms, 1,372 k-points): 10 s on 16 vCPUs (AMD EPYC).", "Together these used 18 vCPU-minutes."]}}